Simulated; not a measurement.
{"formula": "Ba4ZrTi3O12", "space_group": "I4mm", "property": "core-level shift in X-ray photoemission", "of": {"line": "Ba 3d", "reference": "barium, in space group 229"}, "method": {"name": "r²SCAN without spin–orbit coupling, with a core electron taken out of one atom in a supercell of 80 atoms, and the valence electrons relaxed (ΔSCF). Our own script subtracts the reference crystal's result", "program": "VASP 6.6.1, with our DFT code and pydefect 0.10.1 for a charged supercell's images", "known_error": "In our tests on 16 lines of oxides with a gap, 11 shifts were 0.4 to 1.5 eV above the measured ones, by 1.1 on average, and the others, which were Ti's and those of the narrow-gap Bi₂O₂Se, were up to 0.8 below them."}, "notes": ["The hole leaves the supercell charged. The screening part includes a correction of +0.39 eV for its periodic images, with the electrons' permittivity of 5.0 to 5.4 that our DFT code gives in r²SCAN.", "Counted from the valence band's top, as the known error's measurements of such crystals are too, a shift tells as much of that top as of the atom's charge. Counted from the Fermi level, as most spectra are, the line would lie higher by up to that top's real distance from the conduction band. The top is r²SCAN's, whose error differs between kinds of state, so a small shift between two crystals with unlike tops may be the functional's.", "A positive shift is a higher binding energy than the reference's. The initial-state part is from the level's depth in the ground state, and the screening part is positive where the hole is screened less well than in the reference. Satellites, vibrations and surfaces are left out.", "The level's depth is from the crystal's own cell, and the screening part from two runs of the supercell with the same settings, with the hole and without. There the hole's atom is a species of its own, and the others may have softer PAW files.", "The reference was calculated at its measured structure.", "The remaining notes are on the crystal's structure and ground state.", "The gap in r²SCAN is typically 20 to 30% too narrow, by our tests."], "values": {"binding_energy_from_the_valence_band_top_eV": 777.55, "binding_energy_shift_eV": -2.95, "initial_state_part_eV": -4.7, "screening_part_eV": 1.75, "counted_from": "the valence band's top", "reference_counted_from": "the Fermi level"}, "structure": {"cell": {"a": 8.073, "c": 8.209}, "sites": [["Ba", "8c", 0.2493, 0.2493, 0], ["Zr", "2a", 0, 0, 0.2525], ["Ti", "2a", 0, 0, 0.7505], ["Ti", "4b", 0, 0.5, 0.2376], ["O", "2a", 0, 0, -0.0004], ["O", "2a", 0, 0, 0.5147], ["O", "4b", 0, 0.5, 0.0163], ["O", "8d", 0.2496, 0, 0.7561], ["O", "8d", 0.2585, 0, 0.2594]], "relaxed_in": "r²SCAN", "starting_structure": "an ordered model of a disordered alloy, made by putting other elements into a structure from the Materials Project or the Crystallography Open Database and relaxing it with the learned potential PET-OMat"}, "ground_state": {"method": "r²SCAN", "program": "our DFT code", "energy_above_hull_meV_per_atom": 7, "magnetic_order": "none"}, "run_times": {"this_property": ["Our DFT code, r²SCAN DFPT permittivity and Born charges with their ground state (20 atoms, 4×4×4 k-mesh, further k-points of its own for the field's response): 17 s on 16 vCPUs (AMD EPYC).", "pydefect, image-charge correction: 1 s on 4 vCPUs (Intel Xeon).", "Its runs, timed or not, include those on its reference."]}}